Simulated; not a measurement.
{"title": "Zn(C₂H₅)₂(g) → ZnC₂H₅* + C₂H₅*, at an adatom and the nearest rest atom (bare Ga and bare N) on GaN(000-1)-2×2 with Ga adatoms", "sort": "dissociative adsorption", "process": "epitaxy on GaN from the vapour, or its doping, pretreatment or contamination", "equation": "Zn(C₂H₅)₂(g) → ZnC₂H₅* + C₂H₅*", "surface": "GaN(000-1)-2×2 with Ga adatoms: the face that ends in N, with one adatom over a hollow and one rest atom in each 2×2 unit. It is clean. The site is an adatom and the nearest rest atom (Ga and N), which are bare. In the equation, * marks a group on the surface.", "molecules": ["diethylzinc"], "series": [{"series": "dissociative adsorption, as the reaction changes (crystal: GaN; face: (000-1)-2×2 with metal adatoms; cover of the other sites: none; at an adatom and the nearest rest atom (bare Ga and bare N))", "what_changes": "the reaction", "here": "Zn(C₂H₅)₂(g) → ZnC₂H₅* + C₂H₅*"}, {"series": "dissociative adsorption, as the face changes (reaction: Zn(C₂H₅)₂(g) → ZnC₂H₅* + C₂H₅*; crystal: GaN; cover of the other sites: none)", "what_changes": "the face", "here": "(000-1)-2×2 with metal adatoms, at an adatom and the nearest rest atom (bare Ga and bare N)"}, {"series": "dissociative adsorption, as the crystal changes (reaction: Zn(C₂H₅)₂(g) → ZnC₂H₅* + C₂H₅*; face: (000-1)-2×2 with metal adatoms; cover of the other sites: none; site: an adatom and the nearest rest atom)", "what_changes": "the crystal", "here": "GaN, at an adatom and the nearest rest atom (bare Ga and bare N)"}], "method": {"slab": "The slab has 8 atomic layers, and was built at the bulk's r²SCAN+rVV10 lattice constants. Its lowest two layers are held, as is the underside's ending of H on three dangling bonds in four and NH₃ on the fourth. The top's reconstruction and cover were chosen, and weren't tested against others. For this record DFT relaxed all but the 45 held atoms of the slab's 120 (Ga₅₁N₅₁H₁₈), in a periodic cell of 11.01 by 11.01 Å at 120° (1.05 nm²) that is 30 Å high.", "dft": "Plane-wave PAW DFT in our DFT code, with a cutoff of 510 eV (around which the plane waves fade out), a 2×2 mesh of k-points shifted from Γ by 0.5 and 0.5 of a step, Gaussian smearing of 0.02 eV and a dipole correction. Each gas is one molecule in a box, at the same cutoff. Structures were converged on r²SCAN+rVV10's own forces, to 0.03 eV/Å unless a doubt says otherwise, by our optimiser, in which a learned potential only chooses the next point. Each energy is then a single point with a search for lower electronic states, magnetic ones included. The values in HSE06-D3(BJ), rev-vdW-DF2 and RPBE are such single points on r²SCAN+rVV10's structures, and not those methods' own minima or saddles. RPBE has no dispersion term, so can put a state that dispersion binds, as it does a large adsorbed molecule, far too high.", "search": "Paths were searched with the potential PET-MAD (PET-MAD-S 1.6, learned from r²SCAN without spin), with D3(BJ) added. From 2 choices of reacting atoms it relaxed 112 poses with the bonds half made, tried to climb from 16 of them to saddles, and drove the bonds from 10 other starts, and found 9 paths, repeats included. The choices were of these sorts: ZnC₂H₅ goes to the Ga adatom and C₂H₅ to the N rest atom; ZnC₂H₅ goes to the N rest atom and C₂H₅ to the Ga adatom. One of the lowest paths was then tried in DFT. A lower path, or another reaction altogether, may exist. Any barrier between the gas and the path's start wasn't searched for in DFT."}, "known_errors": ["This sort of step missed our check against measurements. Against 3 measured activation energies of hydrides' and HCl's sticking on Si(001) and Ge(001), with zero-point terms added and the lowest of our mechanisms for each, r²SCAN+rVV10 was off by 0.33 eV on average (98% of their mean size), and too low in each. On the same structures the error was 0.26 eV (77%) in HSE06-D3(BJ), 0.21 eV (62%) in rev-vdW-DF2, 0.19 eV (57%) in RPBE. An apparent activation energy of sticking is only a rough measure of the saddle's energy from the gas.", "In 94 random steps of this kind, a second search with two to four times the tries found a path more than 0.1 eV lower, or one with no barrier, in 6, where barriers averaged 1.0 eV. Six slower ones hadn't ended, and neither search can find a mechanism that wasn't among its routes.", "On our structures, mostly of non-metals, VASP's single points repeated 133 of r²SCAN+rVV10's barriers to 0.008 eV on average (1% of their mean size), and 159 reaction energies to 0.012 eV (1%). A finer k-mesh moved such values by under 0.01 eV on average (under 1%), and by 0.17 eV at most.", "Energies are electronic ones, extrapolated to no smearing, with no zero-point, thermal or entropy terms and no spin–orbit coupling. They hold for this slab and coverage, and the slab's size wasn't varied for this case."], "reacting_bonds": {"site_and_mechanism": "ZnC₂H₅ goes to the N rest atom and C₂H₅ to the Ga adatom", "bonds_to_form": ["Zn121–N4", "C122–Ga119"], "bonds_to_break": ["Zn121–C122"]}, "outcome": "No barrier was found along this path. DFT followed it downhill to the reacted state. It starts 0.46 eV below the reactants apart, with the gas's nearest atom 3.1 Å from one of the surface's.", "values": [{"quantity": "barrier from the path's start to its end", "definition": "No saddle was found, in r²SCAN+rVV10. The other methods didn't test that.", "eV": {"r²SCAN+rVV10": 0.0}}, {"quantity": "reaction energy", "definition": "The energy of the path's end less that of the reactants apart. It's negative where the step releases energy. The product is the minimum in which this path ends, and may not be the lowest.", "eV": {"r²SCAN+rVV10": -3.73, "HSE06-D3(BJ)": -4.01, "rev-vdW-DF2": -3.34, "RPBE": -2.46}, "agreement": "The slab's 3 methods with dispersion agree on the sign, and span 0.67 eV, or 18% of r²SCAN+rVV10's value. RPBE, without dispersion, has the same sign as r²SCAN+rVV10."}, {"quantity": "reaction energy to the lowest product found", "definition": "The same equation's energy, to the lowest product of a separate search over sites and conformers, which a learned potential proposed and DFT relaxed. No path to that product was calculated. This case's series take this value. Its route or site, before it relaxed: ZnC₂H₅ goes to the N rest atom and C₂H₅ to the Ga adatom. In it N4 is bonded to Zn121, Ga13, Ga16 and Ga18; Ga119 is bonded to C122, N10, N5 and N8; Zn121 is bonded to N4 and C129; C122 is bonded to H128, H127, C123 and Ga119.", "eV": {"r²SCAN+rVV10": -3.8, "HSE06-D3(BJ)": -4.09, "rev-vdW-DF2": -3.35, "RPBE": -2.44}, "agreement": "The slab's 3 methods with dispersion agree on the sign, and span 0.74 eV, or 19% of r²SCAN+rVV10's value. RPBE, without dispersion, has the same sign as r²SCAN+rVV10."}], "states": {"about": "All of these are r²SCAN+rVV10's, unless a key names another method. An atom's number is its place in the cell, and a bonded neighbour is any atom within about 1.3 times the sum of the covalent radii, which at a saddle can be a mere contact. Energies count from the surface before the step, with any arriving gas far away. A slab's gap and edges are those of the whole thin slab at its k-points, surface states and underside included, so they aren't the material's own. Those points omit Γ, so they can overstate even the slab's gap, and serve only to compare states. Where a molecule has no bound empty level, its LUMO is a state of its box. The dipole is the whole cell's, and is positive where its positive end is on top.", "in_order": [{"state": "the surface before the step", "is": "a minimum", "bonded_neighbours_Å": {"N4": "Ga16 1.85, Ga13 1.85, Ga18 1.85", "Ga119": "N5 1.95, N8 1.95, N10 1.95"}, "bader_charges_e": {"N4": -1.61, "Ga119": 1.39}, "gap_eV": {"r²SCAN+rVV10": 1.22, "HSE06-D3(BJ)": 1.92}, "band_edges_from_the_vacuum_eV": {"r²SCAN+rVV10": {"highest_filled": -5.01, "lowest_empty": -3.78}, "HSE06-D3(BJ)": {"highest_filled": -5.23, "lowest_empty": -3.3}}, "dipole_e_Å": -0.21}, {"state": "the arriving gas", "is": "a molecule of ZnC₄H₁₀", "lengths_Å": {"Zn121–C122": 1.93}, "bonded_neighbours_Å": {"Zn121": "C129 1.93, C122 1.93", "C122": "H128 1.10, H127 1.10, C123 1.53, Zn121 1.93"}, "bader_charges_e": {"Zn121": 0.78, "C122": -0.31}, "homo_lumo_gap_eV": {"r²SCAN+rVV10": 5.11, "HSE06-D3(BJ)": 5.47}}, {"state": "the path's start", "is": "no minimum, but the point from which DFT's free relaxation began, as the potential's search placed it", "energy_eV": -0.46, "lengths_Å": {"Zn121–N4": 3.77, "C122–Ga119": 3.66, "Zn121–C122": 1.95}}, {"state": "the path's end", "is": "a minimum", "energy_eV": -3.73, "lengths_Å": {"Zn121–N4": 1.85, "C122–Ga119": 1.96, "Zn121–C122": 4.11}, "bonded_neighbours_Å": {"N4": "Zn121 1.85, Ga16 1.90, Ga13 1.91, Ga18 1.94", "Ga119": "C122 1.96, N10 2.05, N5 2.09, N8 2.09", "Zn121": "N4 1.85, C129 1.91", "C122": "H128 1.09, H127 1.09, C123 1.53, Ga119 1.96"}, "bader_charges_e": {"N4": -1.63, "Ga119": 1.49, "Zn121": 0.89, "C122": -0.33, "sum over the atoms from the gas": 0.22}, "gap_eV": {"r²SCAN+rVV10": 1.09, "HSE06-D3(BJ)": 1.82}, "dipole_e_Å": -0.22}]}, "structures": {"about": "Positions in Å of the reacting groups and the atoms that hold them, with the vacuum along +z. The slab is periodic in its plane, so two bonded atoms may be printed a cell apart. The minima and saddles are r²SCAN+rVV10's.", "the path's start": "N4 4.60 1.57 16.67; N5 1.91 3.26 16.73; N8 4.48 4.75 16.73; N10 1.91 6.23 16.74; Ga13 3.74 0.09 15.96; Ga16 6.31 1.57 15.96; Ga18 3.74 3.05 15.97; Ga119 2.77 4.73 17.69; Zn121 4.86 0.96 20.38; C122 3.92 2.67 20.48; C123 3.76 3.11 21.95; H124 3.23 4.06 22.05; H125 3.20 2.37 22.53; H126 4.73 3.22 22.44; H127 4.49 3.41 19.91; H128 2.95 2.56 19.99; C129 5.78 -0.71 20.75; C130 5.60 -1.16 22.20; H131 6.12 -2.10 22.40; H132 6.00 -0.42 22.91; H133 4.55 -1.31 22.47; H134 5.44 -1.49 20.06; H135 6.85 -0.57 20.54", "the path's end": "N4 4.56 1.60 16.59; N5 1.92 3.28 16.77; N8 4.46 4.76 16.75; N10 1.90 6.24 16.73; Ga13 3.70 0.05 15.89; Ga16 6.35 1.59 15.93; Ga18 3.67 3.19 15.93; Ga119 2.74 4.81 17.93; Zn121 4.24 1.52 18.41; C122 2.80 5.09 19.87; C123 2.92 6.59 20.14; H124 3.79 7.02 19.65; H125 2.04 7.12 19.77; H126 3.00 6.79 21.22; H127 3.65 4.54 20.27; H128 1.90 4.67 20.32; C129 3.77 1.36 20.26; C130 2.25 1.34 20.47; H131 1.99 1.29 21.53; H132 1.77 2.23 20.05; H133 1.78 0.48 19.98; H134 4.23 0.45 20.66; H135 4.22 2.19 20.81"}, "run_times": ["relaxations with the learned potential PET-MAD and D3(BJ) (120 atoms): 26 s on 8 vCPUs (Intel Xeon).", "search for the step's paths with the learned potential PET-MAD and D3(BJ) (135 atoms): 4,307 s on 16 vCPUs (AMD EPYC).", "r²SCAN+rVV10 relaxation in our DFT code, with the learned potential PET-MAD choosing the steps, 5 runs (120 to 135 atoms): 109 to 438 s each on 16 vCPUs (AMD EPYC).", "r²SCAN+rVV10 single point in our DFT code, with a search for lower electronic states, 7 runs (120 to 135 atoms): 148 to 456 s each on 16 vCPUs (AMD EPYC, AMD EPYC 9755, Intel Xeon).", "r²SCAN+rVV10 relaxation of a molecule in our DFT code, with the learned potential PET-MAD choosing the steps (15 atoms): 31 s on 8 vCPUs (AMD EPYC).", "r²SCAN+rVV10 single point of a molecule in our DFT code, with a search for lower electronic states (15 atoms): 25 s on 8 vCPUs (AMD EPYC).", "r²SCAN+rVV10 search for saddles and their ends in our DFT code, with the learned potential PET-MAD choosing the steps (135 atoms): 1,431 s on 16 vCPUs (Intel Xeon).", "search for the lowest product with the learned potential PET-MAD and D3(BJ) (135 atoms): 363 s on 16 vCPUs (Intel Xeon).", "rev-vdW-DF2 single point in our DFT code, with a search for lower electronic states, 3 runs (120 to 135 atoms): 134 to 172 s each on 16 vCPUs (AMD EPYC).", "RPBE single point in our DFT code, with a search for lower electronic states, 3 runs (120 to 135 atoms): 92 to 137 s each on 16 vCPUs (AMD EPYC).", "HSE06-D3(BJ) single point in our DFT code, with a search for lower electronic states, 3 runs (120 to 135 atoms): 25 to 27 s each on one H100.", "rev-vdW-DF2 single point of a molecule in our DFT code, with a search for lower electronic states (15 atoms): 20 s on 8 vCPUs (AMD EPYC).", "RPBE single point of a molecule in our DFT code, with a search for lower electronic states (15 atoms): 10 s on 8 vCPUs (AMD EPYC).", "HSE06-D3(BJ) single point of a molecule in our DFT code, with a search for lower electronic states (15 atoms): 30 s on 8 vCPUs (AMD EPYC).", "r²SCAN+rVV10 force constants by finite differences in our DFT code, 2 runs (120 to 135 atoms): 533 to 2,584 s each on 16 vCPUs (AMD EPYC, Intel Xeon).", "r²SCAN+rVV10 force constants by finite differences in our DFT code (15 atoms): 206 s on 8 vCPUs (AMD EPYC)."]}